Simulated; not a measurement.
{"formula": "SrMg3Au", "space_group": "P2_1/m", "property": "Bader charges", "method": {"name": "r²SCAN, with Bader's analysis of the density", "program": "our DFT code", "known_error": "In our tests on over 100 crystals, our DFT code's and VASP's mean charges of an element differed by 0.01 e in the median, and by about 0.3 e at most, in perchlorates, where our DFT code's match a calculation with all the electrons."}, "notes": ["Sites are numbered by element in the order of the structure's list, and are given only where an element's atoms differ by 0.05 e or more.", "A Bader charge is not an oxidation state: in a salt it's usually smaller, and in an alloy it also counts how the atoms share the space.", "Our own script averages the atoms' charges, and gives any maximum of the density on a bond between two like atoms of a non-metal or metalloid to those atoms.", "Electrons between the atoms, as in an electride, count as an atom's unless the density has a maximum there.", "The values leave out spin–orbit coupling."], "values": {"mean_charges_e": {"Sr": 1.29, "Mg": 0.53, "Au": -2.89}, "charges_of_unlike_sites_e": {"Mg1": 0.11, "Mg2": 0.74}, "mean_basin_volumes_Å3": {"Sr": 21.1, "Mg": 20.0, "Au": 47.0}}, "structure": {"cell": {"a": 5.935, "b": 6.188, "c": 7.567, "beta": 112.84}, "sites": [["Sr", "2e", 0.0735, 0.25, 0.369], ["Mg", "2e", 0.0499, 0.25, 0.883], ["Mg", "4f", 0.4736, 0.5055, 0.1994], ["Au", "2e", 0.6603, 0.25, 0.5361]], "relaxed_in": "r²SCAN", "starting_structure": "a calculated one from the Alexandria database"}, "ground_state": {"method": "r²SCAN", "program": "our DFT code", "energy_above_hull_meV_per_atom": 63, "magnetic_order": "none"}, "run_times": {"this_property": ["Our DFT code, r²SCAN single point with Bader charges (10 atoms, 336 k-points): 13 s on 16 vCPUs (AMD EPYC)."]}}